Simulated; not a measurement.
{"formula": "Zr2CrIn", "space_group": "P4/mmm", "property": "magnetic ordering temperature, exchange couplings and magnons", "method": {"name": "r²SCAN linear response, with a classical Monte Carlo", "program": "The DFT code and UppASD 6.0.2"}, "notes": ["The spins are turned slightly, with all the electrons free to relax, and the energy is mapped on E = −Σ J e·e over pairs of unit vectors, so a positive J favours parallel spins.", "The Curie–Weiss temperature is much rougher than an ordering temperature, and can have the wrong sign where couplings compete.", "A coupling's neighbours are the number of such pairs that an atom of its first site has, on average.", "The remaining notes are on the crystal's structure and ground state.", "r²SCAN puts the magnetic metals Cr, Fe and Co too low in energy beside many of their compounds, so one that has been made can seem unstable, most of all where that element is among its competing phases.", "r²SCAN can give a metal moments that are too large, or that the real one lacks, and can choose the wrong order."], "caution": "Some of these results are doubtful; see the notes after them.", "values": {"curie_temperature_K": 413, "mean_field_temperature_K": 560, "curie_weiss_temperature_K": 560, "model_keeps_the_order": true, "magnon_bandwidth_meV": 275, "mean_spins_by_hirshfeld_partitioning_μB": {"Cr": 1.57}, "chief_couplings": [{"pair": "Cr–Cr", "distance_Å": 3.36, "neighbours": 4, "J_meV": 24.6}, {"pair": "Cr–Cr", "distance_Å": 4.75, "neighbours": 4, "J_meV": 6.0}, {"pair": "Cr–Cr", "distance_Å": 6.71, "neighbours": 4, "J_meV": 1.0}, {"pair": "Cr–Cr", "distance_Å": 7.5, "neighbours": 8, "J_meV": -0.6}, {"pair": "Cr–Cr", "distance_Å": 7.81, "neighbours": 8, "J_meV": 0.7}, {"pair": "Cr–Cr", "distance_Å": 9.49, "neighbours": 4, "J_meV": 2.1}]}, "structure": {"cell": {"a": 3.356, "c": 7.049}, "sites": [["Zr", "2g", 0, 0, 0.2197], ["Cr", "1c", 0.5, 0.5, 0], ["In", "1d", 0.5, 0.5, 0.5]], "relaxed_in": "r²SCAN", "starting_structure": "a calculated one from the Alexandria database"}, "ground_state": {"method": "r²SCAN", "program": "dft", "energy_above_hull_meV_per_atom": 185, "magnetic_order": "ferromagnetic"}, "notes_on_the_results": {"notes": ["In this calculation it is a metal. The moment on Zr (0.39 μB) counts as induced, and not as a spin. Induced moments are by Hirshfeld's partitioning. The spins of Cr are given the atoms' own moments, by Hirshfeld's partitioning, since the DFT code's figure for the moment that turns with each is much smaller, or of the other sign. The magnons depend on that choice, and are rough.", "All of one atom's couplings add up to: Cr +145 meV. The model fades them out between 12 and 24 Å, and each sum is of the faded ones, though the chief couplings are given whole.", "In the model this order is stable against every small turn, so no spiral, canting or other order lies lower.", "The magnons are from linear spin-wave theory without anisotropy, and the stiffness D of ħω = Dq² is 1340 meV Å², the geometric mean of three principal values that run from 740 to 1800. That is an exchange stiffness A of 5.0 pJ/m. The stiffness is for the crystal's own net moment, which is 0.47 times the sum of the model's spins. With the two so far apart, neither stiffness is given as a value. The higher magnons would be broadened by the electrons' spin flips.", "The response is on a k-mesh of 1,152 points, with a smearing of 0.1 eV.", "A metal's distant couplings converge slowly. In our test on 142 metals of up to 16 atoms, by the force theorem, a k-mesh 1.5 times as fine, with the couplings faded out by 36 Å, changed the mean-field temperature by a median 1%. It changed those stiffnesses and magnon speeds that we would give as values by a median 3%, and one in ten by over 14%, and it reversed the order's stability against small turns in 9 of the metals."]}, "run_times": {"this_property": ["r²SCAN single point (4 atoms, 192 k-points, spin-polarised, light settings): 9 s on 4 vCPUs (Intel Xeon).", "r²SCAN single point with exchange couplings (4 atoms, 1,152 k-points, spin-polarised): 6.0 min on 4 vCPUs (Intel Xeon).", "UppASD, classical Heisenberg Monte Carlo temperature scan with the model's ground state and spin waves (1 spin and 363 couplings per cell, supercells of some thousands of spins): 7.2 min on 2 vCPUs (AMD EPYC).", "Together these used 39 vCPU-minutes."]}}